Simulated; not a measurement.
{"formula": "TlFeBr3", "space_group": "Pnma", "property": "orbital make-up of the electronic states", "method": {"name": "r²SCAN+U+rVV10 (U = 2.5 eV on Fe), with Löwdin's projections of the states", "program": "our DFT code", "known_error": "In our tests on eleven compounds of Cr to Ni, VASP's U, which acts on other orbitals than our DFT code's, gave the d states 1 to 9 points more of the valence edge, in one made the lowest empty state another band's, and moved the d states' centre up by up to 0.4 eV and the anion's p down by up to 0.6 in the five where those were compared, while another choice of orbitals often changes a share by 10 to 60% of itself."}, "notes": ["Our DFT code projects the states on free atoms' orbitals, made orthogonal by Löwdin's method, and our own script averages over energy, so counts and shares are approximate.", "A shell's centre is the mean energy of the middle 80% of its filled states, over all its element's atoms, and its marks are the means around their 10% and 90% points. Its count includes its share of the bonds, so a formally empty shell has one too.", "Energies are from the valence-band top, and states are counted down to −12 eV, or −17 for Tl 6s, Tl 6p and Br 4p. A shell may have gaps between its marks, so its centre is a mean and needn't be a level. Weight in a distant band can pull a mark far out, and the centre too.", "The U lowers the filled states of the shell that it acts on and raises the empty ones, so these figures depend on its size.", "The shares of the highest filled and the lowest empty state are means over any states that are degenerate with them. Those within 0.3 eV can differ, since a flatter band nearby can outweigh that state.", "The rest of the states lies in shells that aren't named, such as most elements' outer s, or in no orbital, as between the atoms. Most metals' empty p shells aren't projected on, so their neighbours' counts and shares take in part of that weight.", "These states are calculated without spin–orbit coupling, which would split Br 4p and Tl 6p.", "The remaining notes are on the crystal's structure and ground state.", "In our tests on five chlorides and bromides, the gap in r²SCAN with a U was up to 1.5 eV too narrow.", "With spin–orbit coupling a gap in r²SCAN+U+rVV10 is usually too narrow, so it needn't be nearer the real one than the gap without.", "r²SCAN+U+rVV10 can choose the wrong magnetic order, or give one to a crystal that really has none."], "caution": "The crystal's structure or ground state is in some doubt; see the notes after the results.", "values": {"filled_shells": {"Tl 6s": {"electrons_per_atom": 1.9, "centre_eV": -3.56, "lower_mark_eV": -5.2, "upper_mark_eV": -0.6}, "Tl 6p": {"electrons_per_atom": 0.9, "centre_eV": null, "lower_mark_eV": null, "upper_mark_eV": -1.3}, "Fe 3d": {"electrons_per_atom": 6.2, "centre_eV": -3.68, "lower_mark_eV": -5.2, "upper_mark_eV": -0.5}, "Br 4p": {"electrons_per_atom": 5.5, "centre_eV": -2.14, "lower_mark_eV": -4.3, "upper_mark_eV": -0.7}}, "shares_within_0.3_eV_of_the_valence_band_top_percent": {"Br 4p": 54, "Fe 3d": 28, "Tl 6s": 16, "Tl 6p": 1, "the rest": 1}, "shares_within_0.3_eV_of_the_conduction_band_bottom_percent": {"Fe 3d": 82, "Br 4p": 7, "Tl 6p": 6, "the rest": 4}, "shares_of_the_highest_filled_state_percent": {"Br 4p": 69, "Tl 6s": 26, "Fe 3d": 4, "Tl 6p": 1, "the rest": 1}, "shares_of_the_lowest_empty_state_percent": {"Fe 3d": 48, "Tl 6p": 39, "Br 4p": 5, "the rest": 7}}, "structure": {"cell": {"a": 9.253, "b": 3.98, "c": 14.958}, "sites": [["Tl", "4c", 0.0574, 0.25, 0.1717], ["Fe", "4c", 0.3398, 0.25, 0.9464], ["Br", "4c", 0.2252, 0.25, 0.7929], ["Br", "4c", 0.3256, 0.25, 0.5041], ["Br", "4c", 0.4743, 0.25, 0.1015]], "relaxed_in": "r²SCAN+U+rVV10 (U = 2.5 eV on Fe)", "starting_structure": "a calculated one from the Materials Project"}, "ground_state": {"method": "r²SCAN+U+rVV10", "program": "our DFT code", "energy_above_hull_meV_per_atom": 0, "magnetic_order": "antiferromagnetic"}, "notes_on_the_results": {"notes": ["Part of Tl 6p lies far down, among the s bands, which pull its lower mark down to −14.4 eV, and can pull its centre too, which comes out at −4.84 eV, so neither is given as a value.", "The remaining notes are on the crystal's structure and ground state.", "The electrons with a U may settle in several states, and this is the lowest that a search found in this cell."]}, "run_times": {"this_property": ["Our DFT code, r²SCAN+U+rVV10 single point with density of states (20 atoms, 63 k-points, 336-point k-mesh for the density of states, spin-polarised): 1.7 min on 16 vCPUs (AMD EPYC)."]}}